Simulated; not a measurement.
{"formula": "AgTaCl6", "space_group": "R-3", "property": "orbital make-up of the electronic states", "method": {"name": "r²SCAN+rVV10, with Löwdin's projections of the states", "program": "our DFT code", "known_error": "In our tests on 61 crystals, our DFT code and VASP agreed within 0.05 eV on a centre and 1 point on a share nine times in ten, but another choice of orbitals often changes a share by 10 to 60% of itself, and typically moves a centre by 0.1 eV, or by 0.3 for an early metal's d and 0.7 for a metal's p."}, "notes": ["Our DFT code projects the states on free atoms' orbitals, made orthogonal by Löwdin's method, and our own script averages over energy, so counts and shares are approximate.", "A shell's centre is the mean energy of the middle 80% of its filled states, over all its element's atoms, and its marks are the means around their 10% and 90% points. Its count includes its share of the bonds, so a formally empty shell has one too.", "Energies are from the valence-band top, and states are counted down to −12 eV, or −17 for Ta 5d and Cl 3p. A shell may have gaps between its marks, so its centre is a mean and needn't be a level. Weight in a distant band can pull a mark far out, and the centre too.", "The shares of the highest filled and the lowest empty state are means over any states that are degenerate with them. Those within 0.3 eV can differ, since a flatter band nearby can outweigh that state.", "The rest of the states lies in shells that aren't named, such as most elements' outer s, or in no orbital, as between the atoms. Most metals' empty p shells aren't projected on, so their neighbours' counts and shares take in part of that weight.", "These states are calculated without spin–orbit coupling, which would split Ta 5d.", "The remaining notes are on the crystal's structure and ground state.", "r²SCAN+rVV10 puts Cu's and Ag's filled d levels too high, so such a compound's gap is typically 1 to 2 eV too narrow, and can close."], "structure": {"cell": {"a": 6.216, "c": 17.222}, "sites": [["Ag", "3a", 0, 0, 0], ["Ta", "3b", 0, 0, 0.5], ["Cl", "18f", 0.0199, 0.3202, 0.4214]], "relaxed_in": "r²SCAN+rVV10", "starting_structure": "a calculated one from the Alexandria database"}, "values": {"filled_shells": {"Ag 4d": {"electrons_per_atom": 9.9, "centre_eV": -1.66, "lower_mark_eV": -3.3, "upper_mark_eV": -0.2}, "Ta 5d": {"electrons_per_atom": 3.3, "centre_eV": null, "lower_mark_eV": null, "upper_mark_eV": -1.9}, "Cl 3p": {"electrons_per_atom": 5.4, "centre_eV": -2.51, "lower_mark_eV": -4.4, "upper_mark_eV": -0.8}}, "shares_within_0.3_eV_of_the_valence_band_top_percent": {"Cl 3p": 53, "Ag 4d": 44, "Ta 5d": 2, "the rest": 2}, "shares_within_0.3_eV_of_the_conduction_band_bottom_percent": {"Ta 5d": 68, "Cl 3p": 22, "Ag 4d": 1, "the rest": 9}, "shares_of_the_highest_filled_state_percent": {"Cl 3p": 60, "Ag 4d": 38, "Ta 5d": 1, "the rest": 1}, "shares_of_the_lowest_empty_state_percent": {"Ta 5d": 65, "Cl 3p": 17, "Ag 4d": 1, "the rest": 18}}, "ground_state": {"method": "r²SCAN+rVV10", "program": "our DFT code", "energy_above_hull_meV_per_atom": 0, "magnetic_order": "none"}, "notes_on_the_results": {"notes": ["Part of Ta 5d lies far down, among the s bands, which pull its lower mark down to −12.6 eV, and can pull its centre too, which comes out at −4.44 eV, so neither is given as a value."]}, "run_times": {"this_property": ["Our DFT code, r²SCAN+rVV10 single point with density of states (8 atoms, 5×5×5 k-mesh, 11×11×11 k-mesh for the density of states): 15 s on 16 vCPUs (AMD EPYC)."]}}